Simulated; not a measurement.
{"formula": "FeGeOTe", "space_group": "P4/nmm", "property": "orbital make-up of the electronic states", "method": {"name": "r²SCAN, with Löwdin's projections of the states", "program": "our DFT code", "known_error": "In our tests on 61 crystals, our DFT code and VASP agreed within 0.05 eV on a centre and 1 point on a share nine times in ten, but another choice of orbitals often changes a share by 10 to 60% of itself, and typically moves a centre by 0.1 eV, or by 0.3 for an early metal's d and 0.7 for a metal's p."}, "notes": ["Our DFT code projects the states on free atoms' orbitals, made orthogonal by Löwdin's method, and our own script averages over energy, so counts and shares are approximate.", "A shell's centre is the mean energy of the middle 80% of its filled states, over all its element's atoms, and its marks are the means around their 10% and 90% points. Its count includes its share of the bonds, so a formally empty shell has one too.", "What a shell has below the lowest energy that is counted, as in the 2s bands of N, O and F, is left out, so its count can be short.", "Energies are from the Fermi level, and states are counted down to −12 eV, or −17 for Ge 4s and Te 5s. A shell may have gaps between its marks, so its centre is a mean and needn't be a level. Weight in a distant band can pull a mark far out, and the centre too.", "Densities of states are of both spins, and are converged to about 5%, except beside narrow peaks and in dips. Those at the Fermi level are averaged over about 0.1 eV, so beside a steep edge they take in its tail.", "The rest of the states lies in shells that aren't named, such as most elements' outer s, or in no orbital, as between the atoms. Most metals' empty p shells aren't projected on, so their neighbours' counts and shares take in part of that weight.", "These states are calculated without spin–orbit coupling, which would split Te 5p.", "The remaining notes are on the crystal's structure and ground state.", "r²SCAN can give a metal moments that are too large, or that the real one lacks, and can choose the wrong order."], "caution": "The crystal's structure or ground state is in some doubt; see the notes after the results.", "structure": {"origin_choice": 2, "cell": {"a": 4.087, "c": 8.754}, "sites": [["Fe", "2c", 0.25, 0.25, 0.0095], ["Ge", "2c", 0.25, 0.25, 0.3349], ["O", "2a", 0.75, 0.25, 0], ["Te", "2c", 0.25, 0.25, 0.657]], "relaxed_in": "r²SCAN", "starting_structure": "a calculated one from the Open Quantum Materials Database"}, "values": {"filled_shells": {"Fe 3d": {"electrons_per_atom": 6.1, "centre_eV": -4.19, "lower_mark_eV": -6.6, "upper_mark_eV": -1.3}, "Ge 4s": {"electrons_per_atom": 1.8, "centre_eV": -7.89, "lower_mark_eV": -11.7, "upper_mark_eV": -1.7}, "Ge 4p": {"electrons_per_atom": 2.1, "centre_eV": -3.55, "lower_mark_eV": -6.5, "upper_mark_eV": -1.2}, "O 2p": {"electrons_per_atom": 5.2, "centre_eV": -5.1, "lower_mark_eV": -7.3, "upper_mark_eV": -2.4}, "Te 5s": {"electrons_per_atom": 1.8, "centre_eV": -11.71, "lower_mark_eV": -13.4, "upper_mark_eV": -6.4}, "Te 5p": {"electrons_per_atom": 4.1, "centre_eV": -3.42, "lower_mark_eV": -7.5, "upper_mark_eV": -1.0}}, "states_at_the_fermi_level_per_eV_per_atom": 0.25, "mean_states_per_eV_per_atom_in_ranges_from_the_fermi_level": {"−1.5 to 0 eV": 0.36, "−0.3 to 0 eV": 0.26, "0 to 0.3 eV": 0.25, "0 to 1.5 eV": 0.69}, "shares_at_the_fermi_level_percent": {"Fe 3d": 53, "Te 5p": 20, "Ge 4p": 12, "Ge 4s": 7, "O 2p": 4, "Te 5s": 1, "the rest": 4}, "states_at_the_fermi_level_per_eV_per_atom_of_its_element": {"Fe 3d": 0.52, "Ge 4s": 0.065, "Ge 4p": 0.12, "O 2p": 0.043, "Te 5s": 0.009, "Te 5p": 0.2}}, "ground_state": {"method": "r²SCAN", "program": "our DFT code", "energy_above_hull_meV_per_atom": 217, "magnetic_order": "antiferromagnetic"}, "notes_on_the_results": {"notes": ["Within 1.5 eV of the Fermi level the density of states, per eV and atom and averaged over about 0.1 eV, is highest (1.17) at +1.10 eV. Within 1.5 eV of the Fermi level it is lowest (0.24) at +0.30 eV.", "The remaining notes are on the crystal's structure and ground state.", "In its magnetic order, a distortion shifts atoms by up to 0.01 Å, which is averaged out in the structure that is given."]}, "run_times": {"this_property": ["Our DFT code, r²SCAN single point with density of states (32 atoms, 72 k-points, 576-point k-mesh for the density of states, spin-polarised): 3.4 min on 16 vCPUs (AMD EPYC)."]}}